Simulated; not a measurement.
{"formula": "ZrSiO4", "space_group": "I4_1/amd", "property": "a dopant's or impurity's charge states, levels and formation energy", "of": {"defect": "C on O's site"}, "series": ["Guests on O's site in ZrSiO4 (I4_1/amd)", "C on O's site in different crystals"], "results": {"r²SCAN": {"method": {"name": "r²SCAN supercell at one k-point, searched from several starting structures in PBEsol, corrected for its size, and set against HSE06's band edges, with the energies of the states that are stable or nearly so from a larger supercell of 252 atoms", "program": "VASP 6.6.1 for the supercells and the alignment of the band edges, and our DFT code for the host's permittivities, gap in HSE06 and competing phases, with our own scripts for the search, the relaxations and the size correction", "known_error": "As it's run here, against 16 measured levels of s and p elements on a site (12 in Si or Ge), this method was 0.09 eV off on average, or 7% of the gap (34% at worst), where guessing mid-gap is 31% off. That passed our mark. It gave no value for 2 more. The tests of the method as it's run here weren't blind: the calculation, and our rules for which values count, were refined after results on those cases had been seen, though nothing was fitted to them. Formation energies were checked only for 8 interstitial 3d metals in Si, and were 0.43 eV (16%) from measured ones on average, and mostly too low.", "formation_energies": "They are VASP's, all lowered by 0.05 eV, which is our DFT code's difference from it on single points at a charge of 0, each with its own elements. That is because VASP's PAW files here are lighter. At a charge of +6 the shifted energy still lies about 0.40 eV above our DFT code's."}, "values": {"host_band_gap_in_HSE06_eV": 6.45, "stable_charges": null, "transition_levels": [{"charges": "+6/+4", "above_valence_band_eV": 1.17, "below_conduction_band_eV": 5.28}, {"charges": "+4/+2", "above_valence_band_eV": null, "below_conduction_band_eV": null}, {"charges": "+2/+1", "above_valence_band_eV": null, "below_conduction_band_eV": null}, {"charges": "+1/0", "above_valence_band_eV": 2.76, "below_conduction_band_eV": 3.69}, {"charges": "0/-1", "above_valence_band_eV": 3.47, "below_conduction_band_eV": 2.98}, {"charges": "-1/-2", "above_valence_band_eV": 4.39, "below_conduction_band_eV": 2.06}], "formation_energy_with_fermi_level_at_valence_band_top_eV": {"+6": -8.68, "+4": -6.34, "+3": -3.24, "+2": null, "+1": 1.78, "0": 4.54, "-1": 8.0, "-2": 12.39}, "formation_energy_with_fermi_level_in_mid_gap_eV": 4.54, "growth_for_these_energies": {"favours_the_defect": "most", "chemical_potentials_from_elements_at_0_K_eV": {"C": 0.0, "O": -4.36}, "in_equilibrium_with": ["elemental C", "solid SiC from the Materials Project", "solid ZrO₂ from the Materials Project"]}, "unpaired_electrons": {"+6": 0, "+4": 0, "+2": 0, "+1": 1, "0": 2, "-1": 1, "-2": 0}, "capture_of_a_carrier": {"charge_before": 4, "captures": "electron", "zero_phonon_line_eV": 3.35, "relaxation_energy_eV": 1.25, "mean_phonon_energy_meV": null, "huang_rhys_factor": null, "classical_barrier_to_nonradiative_capture_eV": null, "emission_peak_if_radiative_eV": 2.1, "emission_width_at_300_K_eV": null}}, "bader_charges": {"method": "Bader's partition of r²SCAN's density in our DFT code, on VASP's structures and spins, in units of e. They are usually much smaller than formal charges.", "by_the_cell's_charge": {"+6": {"guest": 2.34, "atom_that_it_replaces": -1.52, "nearest_neighbours": [{"element": "O", "count": 3, "mean_charge": -1.32, "in_the_perfect_crystal": -1.52}]}, "+4": {"guest": 1.17, "atom_that_it_replaces": -1.52, "nearest_neighbours": [{"element": "O", "count": 1, "mean_charge": -1.26, "in_the_perfect_crystal": -1.52}]}, "+1": {"guest": -0.77, "atom_that_it_replaces": -1.52, "nearest_neighbours": [{"element": "O", "count": 1, "mean_charge": -1.36, "in_the_perfect_crystal": -1.52}]}, "0": {"guest": -1.35, "atom_that_it_replaces": -1.52, "nearest_neighbours": [{"element": "Zr", "count": 2, "mean_charge": 2.7, "in_the_perfect_crystal": 2.77}, {"element": "Si", "count": 1, "mean_charge": 3.25, "in_the_perfect_crystal": 3.32}]}, "−1": {"guest": -1.76, "atom_that_it_replaces": -1.52, "nearest_neighbours": [{"element": "Zr", "count": 2, "mean_charge": 2.63, "in_the_perfect_crystal": 2.77}, {"element": "Si", "count": 1, "mean_charge": 3.23, "in_the_perfect_crystal": 3.32}]}, "−2": {"guest": -2.13, "atom_that_it_replaces": -1.52, "nearest_neighbours": [{"element": "Zr", "count": 2, "mean_charge": 2.53, "in_the_perfect_crystal": 2.77}, {"element": "Si", "count": 1, "mean_charge": 3.21, "in_the_perfect_crystal": 3.32}]}}}, "second_code": {"method": "Our DFT code repeated the stable states in r²SCAN as single points on VASP's structures and spins, with its own PAW files and its own energies of the elements. It then searched each for a lower electronic state, with the spin free and the atoms held. The structures, the band edges, any change in a larger supercell and any hydrogen-like estimate are taken from the first calculation, so those aren't checked.", "levels_above_valence_band": {"(+6/+4)": {"VASP_eV": 1.17, "dft_eV": 1.23, "difference_as_percent_of_the_gap": 0.9}, "(+1/0)": {"VASP_eV": 2.76, "dft_eV": 2.8, "difference_as_percent_of_the_gap": 0.6}, "(0/−1)": {"VASP_eV": 3.47, "dft_eV": 3.47, "difference_as_percent_of_the_gap": 0.0}, "(−1/−2)": {"VASP_eV": 4.39, "dft_eV": 4.36, "difference_as_percent_of_the_gap": -0.4}}, "formation_energy_from_the_elements_in_mid_gap": {"VASP_eV": 8.94, "dft_eV": 8.89, "difference_as_percent": -0.6}, "search_by_charge": {"+6": "It found no state more than 0.05 eV lower.", "+4": "It found no state more than 0.05 eV lower.", "+1": "It found no state more than 0.05 eV lower.", "0": "It found no state more than 0.05 eV lower.", "−1": "It found no state more than 0.05 eV lower.", "−2": "It found no state more than 0.05 eV lower."}}, "g0w0": {"method": "Our DFT code ran G₀W₀ from r²SCAN, without spin–orbit coupling, on the host's own cell, with a k-mesh of 3×3×3, and on the defect's closed shells, with the supercell's 96 sites and one k-point. A closed shell's quasiparticle gives the level with the atoms held, and our own code corrects that for the cell's size, taking its charge as a point. VASP's energy of the relaxation that follows is added where an electron leaves, and subtracted where one arrives. A level that takes several electrons at once is the mean of its steps. These levels weren't converged in the cell's size or checked against measurements, and a d or f level can depend strongly on the functional from which G₀W₀ starts.", "host's_gap_eV": 7.19, "levels": {"(−1/−2)": {"r²SCAN's_level_as_percent_of_HSE06's_gap": 68, "G₀W₀'s_level_above_its_valence_band_eV": 4.71, "as_percent_of_its_gap": 65, "steps": [{"from_charge": -2, "to_charge": -1, "G₀W₀'s_level_with_the_atoms_held_eV": 3.75, "r²SCAN's_relaxation_energy_eV": 0.95, "change_in_a_larger_supercell_eV": 0.02}]}}}}, "HSE06": {"method": {"name": "HSE06 supercell at one k-point, with the atoms relaxed from where r²SCAN left them after a search in PBEsol, and also from where the other hybrid did, and corrected for its size, with r²SCAN's changes of energy in a larger supercell of 252 atoms", "program": "Our DFT code, after the semilocal runs in VASP 6.6.1, with our own scripts for the search, the relaxations and the size correction", "known_error": "As it's run here, against 18 measured levels of s and p elements on a site (13 in Si or Ge), this method was 0.08 eV off on average, or 9% of the gap (36% at worst), and mostly too high, where guessing mid-gap is 32% off. That passed our mark. The tests of the method as it's run here weren't blind: the calculation, and our rules for which values count, were refined after results on those cases had been seen, though nothing was fitted to them."}, "values": {"host_band_gap_eV": 6.46, "stable_charges": null, "transition_levels": [{"charges": "+6/+4", "above_valence_band_eV": 1.5, "below_conduction_band_eV": 4.96}, {"charges": "+4/+1", "above_valence_band_eV": null, "below_conduction_band_eV": null}, {"charges": "+1/0", "above_valence_band_eV": 2.95, "below_conduction_band_eV": 3.51}, {"charges": "0/-1", "above_valence_band_eV": 3.43, "below_conduction_band_eV": 3.02}, {"charges": "-1/-2", "above_valence_band_eV": 4.35, "below_conduction_band_eV": 2.1}]}, "second_code": {"method": "For a random sample, VASP repeated this study in HSE06 with its own PAW files, from the same structures of r²SCAN's, which it relaxed. It shares the host's gap, the step from the supercell's k-point to the valence-band top, the permittivity and r²SCAN's changes in a larger supercell. It tried only the spins that r²SCAN had, and made no search for a lower state.", "levels_above_valence_band": {"(+6/+4)": {"dft_eV": 1.5, "VASP_eV": 1.45, "difference_as_percent_of_the_gap": -0.8}, "(+1/0)": {"dft_eV": 2.95, "VASP_eV": 2.9, "difference_as_percent_of_the_gap": -0.7}, "(0/−1)": {"dft_eV": 3.44, "VASP_eV": 3.44, "difference_as_percent_of_the_gap": 0.0}, "(−1/−2)": {"dft_eV": 4.35, "VASP_eV": 4.38, "difference_as_percent_of_the_gap": 0.5}}}}, "DD-RSH-CAM": {"method": {"name": "DD-RSH-CAM supercell at one k-point, with the atoms relaxed from where r²SCAN left them after a search in PBEsol, and also from where the other hybrid did, and corrected for its size, with r²SCAN's changes of energy in a larger supercell of 252 atoms", "program": "Our DFT code, after the semilocal runs in VASP 6.6.1, with our own scripts for the search, the relaxations and the size correction", "known_error": "As it's run here, against 16 measured levels of s and p elements on a site (13 in Si or Ge), this method was 0.10 eV off on average, or 10% of the gap (42% at worst), and mostly too high, where guessing mid-gap is 31% off. That passed our mark. It gave no value for 2 more. The tests of the method as it's run here weren't blind: the calculation, and our rules for which values count, were refined after results on those cases had been seen, though nothing was fitted to them."}, "values": {"host_band_gap_eV": 8.0, "stable_charges": null, "transition_levels": [{"charges": "+6/+4", "above_valence_band_eV": 2.6, "below_conduction_band_eV": 5.4}, {"charges": "+4/0", "above_valence_band_eV": null, "below_conduction_band_eV": null}, {"charges": "0/-1", "above_valence_band_eV": 4.51, "below_conduction_band_eV": 3.49}, {"charges": "-1/-2", "above_valence_band_eV": 5.44, "below_conduction_band_eV": 2.56}]}, "second_code": {"method": "For a random sample, VASP repeated this study in DD-RSH-CAM with its own PAW files, from the same structures of r²SCAN's, which it relaxed. It shares the host's gap, the step from the supercell's k-point to the valence-band top, the permittivity and r²SCAN's changes in a larger supercell. It tried only the spins that r²SCAN had, and made no search for a lower state.", "levels_above_valence_band": {"(+6/+4)": {"dft_eV": 2.6, "VASP_eV": 2.53, "difference_as_percent_of_the_gap": -0.9}, "(0/−1)": {"dft_eV": 4.51, "VASP_eV": 4.54, "difference_as_percent_of_the_gap": 0.4}, "(−1/−2)": {"dft_eV": 5.44, "VASP_eV": 5.5, "difference_as_percent_of_the_gap": 0.7}}}}}, "formation_energy_from_the_elements_in_mid_gap": {"about": "The guest comes from its element at 0 K, and any atom that it replaces returns to its own, so no compound limits their chemical potentials. The Fermi level is in the middle of HSE06's gap, and each method has its own lowest charge there. The elements have r²SCAN's structures and magnetic orders in each method, but for weak moments and moves worth under 0.05 eV, and any change that r²SCAN found in a larger supercell is added in each. Unless it's noted otherwise, the r²SCAN and rev-vdW-DF2 values are VASP's, shifted by our DFT code's difference from it on single points in r²SCAN. The HSE06 value comes from the same code and supercells as its levels, with no dispersion forces. The rev-vdW-DF2 value comes from single points in VASP on r²SCAN's structures and spins, at each charge within 0.5 eV of the lowest in r²SCAN. HSE06's and rev-vdW-DF2's formation energies haven't been checked against measurements.", "r²SCAN": {"program": "VASP, shifted towards our DFT code", "charge": 0, "energy_eV": 8.89}, "HSE06": {"no_value": "It isn't settled in this method."}, "rev-vdW-DF2": {"program": "VASP, shifted towards our DFT code", "charge": 0, "energy_eV": 8.93}, "agreement": {"on_the_sign": "they agree", "spread_eV": 0.04, "spread_as_percent_of_the_mean_size": 0}}, "explaining_quantities": {"about": "These are for the first supercell, and the charges that came out stable, except those whose energy is only an estimate. Each functional relaxes from the last one's structure, and stops once it's predicted to gain under 8 meV more (16 in r²SCAN, after its first step), so distances may be a few hundredths of an Å off its own minimum, or still the last one's. One k-point can split bonds that should be equal, by as much as 6% for a soft centre in a narrow gap, and so a splitting of that size doesn't show a real distortion. A guest's move off its site may be false too. Orbitals are Kohn–Sham ones at the supercell's one k-point, which misses the band edges, and count from that functional's own valence-band top with no correction for the cell's charge, so they aren't transition levels. The nearest atoms needn't all be bonded.", "host_band_edges_on_r²SCAN's_structure_with_the_mean_potentials_aligned": {"r²SCAN": {"valence_band_top_eV": 0.0, "conduction_band_bottom_eV": 5.23}, "HSE06": {"valence_band_top_eV": -0.82, "conduction_band_bottom_eV": 5.63}}, "host_static_permittivity_in_r²SCAN_principal_values": [11.9, 12.6, 12.6], "r²SCAN": {"moments_and_shares": "within VASP's atomic spheres", "nearest_atoms_of_the_replaced_atom_Å": {"Si": [1.62]}, "by_charge": {"+6": {"is_settled": false, "nearest_atoms_Å": {"O": [1.31, 1.37]}, "guest_off_its_site_Å": 1.97, "largest_move_of_a_host_atom_Å": 2.22, "the_cell's_moment_μB": 0, "highest_filled_orbital": {"eV": -0.03, "percent_on_the_guest": 0}, "lowest_empty_orbital": {"eV": 4.39, "percent_on_the_guest": 4}}, "+4": {"is_settled": false, "guest_off_its_site_Å": 0.99, "largest_move_of_a_host_atom_Å": 1.84, "the_cell's_moment_μB": 0, "highest_filled_orbital": {"eV": -0.03, "percent_on_the_guest": 0}, "lowest_empty_orbital": {"eV": 3.77, "percent_on_the_guest": 48}}, "+1": {"is_settled": false, "no_atom_moved_in_this_functional": true, "nearest_atoms_Å": {"O": [1.48], "Si": [1.82]}, "guest_off_its_site_Å": 0.84, "largest_move_of_a_host_atom_Å": 0.61, "the_cell's_moment_μB": 1, "moment_on_the_guest_μB": 0.43, "highest_filled_orbital": {"eV": 1.34, "percent_on_the_guest": 58}, "lowest_empty_orbital": {"eV": 3.79, "percent_on_the_guest": 46}}, "0": {"is_settled": false, "no_atom_moved_in_this_functional": true, "nearest_atoms_Å": {"Si": [1.77], "Zr": [2.18]}, "guest_off_its_site_Å": 0.17, "largest_move_of_a_host_atom_Å": 0.16, "the_cell's_moment_μB": 2, "moment_on_the_guest_μB": 0.78, "highest_filled_orbital": {"eV": 1.11, "percent_on_the_guest": 59}, "lowest_empty_orbital": {"eV": 3.04, "percent_on_the_guest": 40}}, "-1": {"is_settled": false, "no_atom_moved_in_this_functional": true, "nearest_atoms_Å": {"Si": [1.74], "Zr": [2.12]}, "guest_off_its_site_Å": 0.05, "largest_move_of_a_host_atom_Å": 0.13, "the_cell's_moment_μB": 1, "moment_on_the_guest_μB": 0.36, "highest_filled_orbital": {"eV": 2.24, "percent_on_the_guest": 42}, "lowest_empty_orbital": {"eV": 3.74, "percent_on_the_guest": 38}}, "-2": {"is_settled": false, "no_atom_moved_in_this_functional": true, "nearest_atoms_Å": {"Si": [1.7], "Zr": [2.03, 2.11]}, "guest_off_its_site_Å": 0.04, "largest_move_of_a_host_atom_Å": 0.17, "the_cell's_moment_μB": 0, "highest_filled_orbital": {"eV": 2.77, "percent_on_the_guest": 44}, "lowest_empty_orbital": {"eV": 5.26, "percent_on_the_guest": 0}}}}, "HSE06": {"moments_and_shares": "Hirshfeld's and Voronoi's, in our DFT code", "nearest_atoms_of_the_replaced_atom_Å": {"Si": [1.62]}, "by_charge": {"+6": {"is_settled": false, "nearest_atoms_Å": {"O": [1.3, 1.36]}, "guest_off_its_site_Å": 1.97, "largest_move_of_a_host_atom_Å": 2.25, "the_cell's_moment_μB": 0, "highest_filled_orbital": {"eV": -0.02, "percent_on_the_guest": 0}, "lowest_empty_orbital": {"eV": 5.7, "percent_on_the_guest": 4}}, "+4": {"is_settled": false, "guest_off_its_site_Å": 1.01, "largest_move_of_a_host_atom_Å": 1.86, "the_cell's_moment_μB": 0, "highest_filled_orbital": {"eV": -0.02, "percent_on_the_guest": 0}, "lowest_empty_orbital": {"eV": 5.17, "percent_on_the_guest": 49}}, "+1": {"is_settled": false, "nearest_atoms_Å": {"O": [1.48], "Si": [1.83]}, "guest_off_its_site_Å": 0.85, "largest_move_of_a_host_atom_Å": 0.6, "the_cell's_moment_μB": 1, "moment_on_the_guest_μB": 0.63, "highest_filled_orbital": {"eV": 1.69, "percent_on_the_guest": 62}, "lowest_empty_orbital": {"eV": 4.95, "percent_on_the_guest": 53}}, "0": {"is_settled": false, "nearest_atoms_Å": {"Si": [1.79], "Zr": [2.2]}, "guest_off_its_site_Å": 0.18, "largest_move_of_a_host_atom_Å": 0.17, "the_cell's_moment_μB": 2, "moment_on_the_guest_μB": 1.23, "highest_filled_orbital": {"eV": 1.46, "percent_on_the_guest": 67}, "lowest_empty_orbital": {"eV": 4.31, "percent_on_the_guest": 52}}, "-1": {"is_settled": false, "nearest_atoms_Å": {"Si": [1.75], "Zr": [2.12]}, "guest_off_its_site_Å": 0.04, "largest_move_of_a_host_atom_Å": 0.13, "the_cell's_moment_μB": 1, "moment_on_the_guest_μB": 0.59, "highest_filled_orbital": {"eV": 2.46, "percent_on_the_guest": 55}, "lowest_empty_orbital": {"eV": 4.84, "percent_on_the_guest": 50}}, "-2": {"is_settled": false, "nearest_atoms_Å": {"Si": [1.71], "Zr": [2.02, 2.09]}, "guest_off_its_site_Å": 0.04, "largest_move_of_a_host_atom_Å": 0.18, "the_cell's_moment_μB": 0, "highest_filled_orbital": {"eV": 3.05, "percent_on_the_guest": 56}, "lowest_empty_orbital": {"eV": 6.47, "percent_on_the_guest": 0}}}}, "DD-RSH-CAM": {"moments_and_shares": "Hirshfeld's and Voronoi's, in our DFT code", "nearest_atoms_of_the_replaced_atom_Å": {"Si": [1.62]}, "by_charge": {"+6": {"is_settled": false, "nearest_atoms_Å": {"O": [1.28, 1.33]}, "guest_off_its_site_Å": 1.97, "largest_move_of_a_host_atom_Å": 2.3, "the_cell's_moment_μB": 0, "highest_filled_orbital": {"eV": 0.0, "percent_on_the_guest": 0}, "lowest_empty_orbital": {"eV": 7.21, "percent_on_the_guest": 2}}, "+4": {"is_settled": false, "guest_off_its_site_Å": 1.04, "largest_move_of_a_host_atom_Å": 1.87, "the_cell's_moment_μB": 0, "highest_filled_orbital": {"eV": 0.0, "percent_on_the_guest": 0}, "lowest_empty_orbital": {"eV": 6.9, "percent_on_the_guest": 46}}, "0": {"is_settled": false, "nearest_atoms_Å": {"Si": [1.8], "Zr": [2.19]}, "guest_off_its_site_Å": 0.19, "largest_move_of_a_host_atom_Å": 0.18, "the_cell's_moment_μB": 2, "moment_on_the_guest_μB": 1.25, "highest_filled_orbital": {"eV": 1.67, "percent_on_the_guest": 69}, "lowest_empty_orbital": {"eV": 5.88, "percent_on_the_guest": 51}}, "-1": {"is_settled": false, "nearest_atoms_Å": {"Si": [1.76], "Zr": [2.13]}, "guest_off_its_site_Å": 0.05, "largest_move_of_a_host_atom_Å": 0.14, "the_cell's_moment_μB": 1, "moment_on_the_guest_μB": 0.61, "highest_filled_orbital": {"eV": 2.93, "percent_on_the_guest": 56}, "lowest_empty_orbital": {"eV": 6.49, "percent_on_the_guest": 48}}, "-2": {"is_settled": false, "nearest_atoms_Å": {"Si": [1.72], "Zr": [2.02, 2.09]}, "guest_off_its_site_Å": 0.05, "largest_move_of_a_host_atom_Å": 0.18, "the_cell's_moment_μB": 0, "highest_filled_orbital": {"eV": 3.59, "percent_on_the_guest": 57}, "lowest_empty_orbital": {"eV": 7.99, "percent_on_the_guest": 0}}}}}, "structure": {"host": {"relaxed_in": "r²SCAN", "relaxed_by": "our DFT code", "origin_choice": 2, "cell": {"a": 6.623, "c": 5.988}, "sites": [["Zr", "4a", 0, 0.75, 0.125], ["Si", "4b", 0, 0.25, 0.375], ["O", "16h", 0, 0.066, 0.1958]], "starting_structure": "a measured one from the Crystallography Open Database"}, "defect_in_r²SCAN": {"supercell_vectors_Å": [[6.623, -6.623, 5.988], [6.623, 6.623, 5.988], [-6.623, -6.623, 5.988]], "the_16_nearest_atoms_from_the_guest_by_charge_Å": {"+6, not settled": [["O", -0.37, -0.36, 1.11], ["O", 1.08, 0.71, -0.24], ["O", -0.65, -0.33, -1.16], ["Si", -2.43, -0.46, -0.9], ["O", -2.6, 0.77, 0.1], ["Si", 2.35, 1.06, 1.22], ["O", 2.28, -0.51, 1.66], ["Zr", 1.07, -0.39, -2.77], ["O", -2.53, -1.71, 0.07], ["O", -0.33, 2.97, 0.82], ["O", 1.12, 1.45, 2.5], ["Zr", -2.54, -0.46, 1.96], ["O", -1.2, 2.69, -1.44], ["Zr", 0.85, 3.02, -1.12], ["O", 0.9, 1.67, -2.9], ["O", 2.12, 2.77, 0.82]], "+4, not settled": [["O", -0.55, 0.49, 0.87], ["O", -0.62, -2.31, 0.74], ["O", 0.81, 2.23, -0.82], ["O", 1.88, 1.2, 1.47], ["Zr", 0.59, -2.43, -1.16], ["O", -1.42, 0.96, -2.18], ["O", -2.82, -0.24, -0.12], ["O", 1.79, -2.23, 0.71], ["Si", 0.6, -2.29, 1.83], ["Si", 1.92, 2.3, 0.32], ["Zr", 0.61, 1.08, -2.77], ["O", 0.6, -1.03, 2.87], ["Si", -2.71, 0.99, -1.18], ["O", -1.49, -2.29, -1.6], ["O", 0.59, -1.06, -2.98], ["O", -2.66, 2.18, -0.06]], "+1, not settled": [["O", -0.61, -1.05, 0.84], ["Si", 0.33, 1.67, 0.65], ["Zr", 0.51, -1.81, -1.11], ["Si", 0.56, -1.53, 2.02], ["O", 1.71, -1.75, 0.93], ["O", -0.84, 1.92, 1.74], ["O", -1.65, -1.71, -1.38], ["O", 0.42, 2.69, -0.6], ["O", 1.62, 1.74, 1.63], ["O", -2.88, 0.47, 0.09], ["O", 0.46, -0.42, -2.9], ["Zr", 0.41, 1.68, -2.55], ["O", -1.66, 1.64, -2.06], ["O", 0.54, -0.35, 3.11], ["O", 2.56, -1.63, -1.43], ["Zr", -2.93, -1.61, 0.5]], "0, not settled": [["Si", 0.0, 1.45, 1.02], ["Zr", 0.0, -2.09, -0.63], ["Zr", 0.0, 1.32, -2.09], ["O", 0.0, 2.58, -0.14], ["O", 0.0, -0.77, -2.52], ["O", 1.23, -2.02, 1.36], ["O", -1.23, -2.02, 1.36], ["O", -1.23, 1.47, 2.08], ["O", 1.23, 1.47, 2.08], ["O", -2.07, 1.31, -1.62], ["O", 2.08, 1.31, -1.62], ["O", -2.09, -2.01, -0.99], ["O", 2.1, -2.01, -0.99], ["Si", 0.0, -1.97, 2.42], ["O", -3.28, 0.11, 0.52], ["O", 3.29, 0.11, 0.52]], "-1, not settled": [["Si", 0.0, 1.34, 1.11], ["Zr", 0.0, -2.07, -0.48], ["Zr", 0.0, 1.23, -1.89], ["O", 0.0, -0.85, -2.43], ["O", 0.0, 2.59, 0.07], ["O", 1.22, 1.39, 2.21], ["O", -1.23, 1.39, 2.21], ["O", -2.1, 1.29, -1.5], ["O", 2.1, 1.29, -1.51], ["O", 1.25, -2.12, 1.51], ["O", -1.25, -2.12, 1.51], ["O", -2.1, -2.07, -0.86], ["O", 2.1, -2.07, -0.86], ["Si", 0.0, -2.04, 2.54], ["O", 3.29, 0.05, 0.65], ["O", -3.29, 0.05, 0.65]], "-2, not settled": [["Si", 0.0, 1.29, 1.11], ["Zr", 0.0, -1.98, -0.45], ["Zr", 0.0, 1.15, -1.77], ["O", 0.0, -0.87, -2.44], ["O", 0.0, 2.6, 0.13], ["O", -1.22, 1.37, 2.24], ["O", 1.22, 1.37, 2.24], ["O", 1.25, -2.13, 1.55], ["O", -1.25, -2.13, 1.55], ["O", -2.14, 1.33, -1.52], ["O", 2.14, 1.32, -1.52], ["O", 2.12, -2.09, -0.84], ["O", -2.12, -2.1, -0.84], ["Si", 0.0, -2.05, 2.56], ["O", -3.3, 0.04, 0.66], ["O", 3.3, 0.04, 0.66]]}}}, "notes": {"on all the methods": ["Charges from +6 to −2 were calculated, in a supercell of 96 atoms whose images lie 11.1 Å apart. There, at one mean-value k-point, away from Γ, VASP relaxed 142 defect structures with PBEsol, and then, with r²SCAN, the best at each charge that the defect held. A relaxation stops, often at its first step in the second functional, once it is predicted to gain under 4 meV more in the first or 8 meV in the second (16 after its first step), and that gain is counted. One that runs out of steps may have up to 50 meV left. The size correction (after Kumagai and Oba) uses a static permittivity of 11.9 to 12.6 by axis. Of the structures in PBEsol, 60 began from random distortions, at charges of +6, +4, +2, +1, 0, −1 and −2, and seven of these came to no usable end. Where PBEsol left other forms near the best there, the lowest few were relaxed in r²SCAN too. Last, 23 in PBEsol began from the best structure of a nearby charge, which led to a lower state at a charge of +3. That stage, with its finds carried to nearby charges, lowered the first supercell's own state by 0.60 eV at +6, 0.48 eV at +5, 2.58 eV at +4 and 1.86 eV at +3. Since the first supercell's size can decide between close structures, one more of them, at a charge of +6, was relaxed in r²SCAN in a larger one too. No clearly lower state came of that.", "Only the nearest neighbours are listed, so longer bonds may be left out.", "Every value leaves out spin–orbit coupling, which in r²SCAN hardly changes the host's gap.", "The host was relaxed with its symmetry kept. On a coarser k-mesh that both codes took, VASP's gap with the supercell's PAW files differs from our DFT code's in HSE06 by +0.007 eV (+0.1%), and in DD-RSH-CAM by +0.024 eV (+0.3%).", "DD-RSH-CAM's share of exact exchange comes from the electronic permittivity in r²SCAN, and wasn't made self-consistent. Fitted to the screening in the random-phase approximation on r²SCAN's bands, its inverse range is 1.47 Å⁻¹.", "The search can still miss a lower structure. In 91 settled defects of a random sample, twelve further random starting structures at each charge that they held lowered the least energy at some Fermi level by over 0.1 eV in 11, in r²SCAN's first supercell. The median of those falls was 0.4 eV (17% of the gap), and the largest 1.9 eV. Counting unstable charges too, 27 of 424 states fell by over 0.1 eV. This record's values include no such further random structures.", "At a charge of +5, the search's last stage replaced its earlier state, for a gain of under 0.5 eV. That earlier state could still be the lower in a larger supercell or a hybrid.", "To scale any error here, 0.1 eV is 1.6% of this crystal's gap in HSE06. The tests and other runs of ours that the methods' notes cite mostly used earlier builds of the programs."], "on r²SCAN": ["Aligned by the mean electrostatic potential, HSE06's valence-band top lies 0.82 eV below r²SCAN's, and its conduction-band bottom 0.40 eV above r²SCAN's, whose gap is 5.23 eV with the supercell's settings. Unless it is said below, a deep level stays put while those edges move, so its depth changes by that edge's shift.", "With r²SCAN, VASP also relaxed the states that are stable or nearly so in a larger supercell, of 252 atoms whose images lie 14.5 Å apart, and corrected them likewise. That changed their energies by +0.68 eV at +6, +0.41 eV at +5, +0.43 eV at +4, +0.32 eV at +3, −0.01 eV at +2, 0.00 eV at +1, −0.01 eV at 0, 0.00 eV at −1, 0.00 eV at −1 with the hole trapped and +0.02 eV at −2. The results include those changes, while the structures and the relaxation that follows a capture are the first cell's. Any other charge takes the change of the nearest one that was repeated without a trapped carrier. Counting from the valence-band top, the first cell alone gave (+6/+4) at 1.29 eV; (+4/0) at 2.83 eV; (0/−1) at 3.45 eV; (−1/−2) at 4.37 eV. Not all of that is settled. A still larger cell might move (+6/+4) and (+4/+1) by up to as much again, either way.", "The level (+6/+4) takes more than one electron at once (negative U), and there the charge +5 lies 1.52 eV higher.", "At a charge of −2, it has 1 Si at 1.70 Å and 2 Zr at 2.03 to 2.11 Å, where O had 1 Si at 1.62 Å and 2 Zr at 2.14 to 2.27 Å. At a charge of −1, with one unpaired electron and 70% of the atoms' spin on one C, it has 1 Si at 1.74 Å and 2 Zr at 2.12 to 2.26 Å, where O had 1 Si at 1.62 Å and 2 Zr at 2.14 to 2.27 Å. At a charge of 0, with two unpaired electrons and 67% of the atoms' spin on one C, it has 1 Si at 1.77 Å and 2 Zr at 2.18 to 2.47 Å, where O had 1 Si at 1.62 Å and 2 Zr at 2.14 to 2.27 Å. At a charge of +1, with one unpaired electron and 74% of the atoms' spin on one C, it has 1 O at 1.48 Å, 1 Si at 1.82 Å and 1 Zr at 2.18 Å, where O had 1 Si at 1.62 Å and 2 Zr at 2.14 to 2.27 Å (of which 1 Zr is now 3.08 Å away), and lies 0.8 Å off the site.", "At a charge of +2 it or the atoms near it can rearrange, but the best such structure that was found misses being stable by 0.43 eV where it comes nearest: it has 2 O at 1.54 Å and 1 Zr at 2.16 Å, where O had 1 Si at 1.62 Å and 2 Zr at 2.14 to 2.27 Å (of which 1 Zr is now 3.42 Å away and 1 Si is now 1.90 Å away), and lies 1.1 Å off the site.", "At a charge of +4 the defect can capture an electron from the conduction-band bottom, which frees 3.35 eV. The atoms then move, by 2.7 amu^½ Å in mass-weighted distance, and give 1.25 eV to phonons, so the emission peaks at 2.10 eV. Of that relaxation, 0.33 eV is the correction for the cell's size, mostly for the ions' polarisation beyond it. The motion and its forces are only those within the cell. Any error in HSE06's gap passes into these energies. So this capture's relaxation probably includes a step from one well to another, which one pair of parabolas doesn't describe, and no phonon energy, Huang–Rhys factor, barrier or width is given. This capture is at the level (+4/+3), 3.10 eV above the valence-band top and 3.35 eV below the conduction-band bottom. That isn't among the levels above, since the state at a charge of +3 misses being stable by 0.39 eV where it comes nearest. In that state, with one unpaired electron and 91% of the atoms' spin on one C, one O and two Zr, it has 1 O at 1.18 Å, where O had 1 Si at 1.62 Å and 2 Zr at 2.14 to 2.27 Å (of which 2 Zr are now 2.42 to 2.60 Å away and 1 Si is now 3.12 Å away), and lies 0.6 Å off the site, and one Si atom has moved 1.8 Å away from the defect's site. The electron is taken from its band's edge, though by this method it first traps itself in this crystal, by 0.57 eV, which would lower the zero-phonon line by as much. In our tests of an earlier version of this method in GaN, emission peaks were 0.15 to 0.9 eV too low, or 4 to 26% of its gap.", "At a charge of +6 the correction for the cell's size is 4.3 eV. It takes the charge as a point, and hasn't been tested here at so high a charge, so what rests on that state is less sure than usual.", "The closed shell at a charge of +2 came out unstable beside a stable open one, from whose structure it may not have been started. So a lower form or spin of it may have been missed, and its energy and levels aren't settled.", "These numbers aren't settled, and are only for information. The charges that came out stable are +6, +4, +1, 0, −1 and −2. With the Fermi level at the valence-band top, the formation energy came out at −0.50 eV at a charge of +2. Counted from the valence-band top, the runs put the level (+4/+1) at 2.71 eV.", "With the Fermi level at the valence-band top, the formation energy is −5.99 eV at a charge of +5. By these runs that charge is never stable.", "O₂ is taken as no richer than at 1000 K and 1 bar, and all else is at 0 K. With the Fermi level less than 1.59 eV above the valence-band top, or less than 0.25 eV below the conduction-band bottom, its energy is below zero, so it would form until it had pushed the Fermi level back.", "The size correction reaches 4.3 eV in the first supercell, so the energy at a charge of +6 and +4 is less sure. Its structure at a charge of +6 isn't described here, and may differ by bonds that are broken or made. HSE06 often makes so wide a gap too narrow, by a few tenths of an eV or, in the widest, by over 2 eV, so levels may lie further from one edge or both than is given, and one just inside the true gap may be missed. The edges' error also passes into the formation energies of charged states, and of those with a shallow or localised carrier.", "The chemical potentials rest on energies at 0 K in r²SCAN, by our DFT code, of the elements, the host and any competing phases, each relaxed within its symmetry and searched for lower magnetic states in small cells. Those phases were picked from lists of known and predicted crystals by earlier calculations and learned potentials' estimates, so one may have been missed. Unmeasured cells that seem to be only the host with a little of the guest weren't counted."], "on HSE06": ["Our DFT code then relaxed the perfect cell and eleven of the defect's structures in HSE06, on the same lattice. The perfect cell's atoms moved by up to 0.01 Å, which gained 0.01 eV, and the defect's structures were given the same moves beforehand. The valence-band top and the gap of 6.46 eV are HSE06's by our DFT code for the crystal's own cell, whose atoms were relaxed likewise, but on a k-mesh and with its symmetry kept. That widened the gap by 0.01 eV.", "The study in r²SCAN has these doubts. The closed shell at a charge of +2 came out unstable beside a stable open one, from whose structure it may not have been started. So a lower form or spin of it may have been missed, and its energy and levels aren't settled. The hybrid started only from its structures and what those became in the other hybrid, so a level beside a charge of +2 isn't settled here either.", "At each structure's end our DFT code searched for a lower electronic state, with the net spin free. The atoms were held in that search, so it can miss a state that is lower only once they have moved. For the states that count it found none more than 0.03 eV lower.", "At a charge of +6 the defect was also relaxed from the structure and spin that it has in DD-RSH-CAM, which gave no clearly lower state that it holds tightly.", "With r²SCAN, VASP also relaxed the states that are stable or nearly so in a larger supercell, of 252 atoms whose images lie 14.5 Å apart, and corrected them likewise. That changed their energies by +0.68 eV at +6, +0.41 eV at +5, +0.43 eV at +4, +0.32 eV at +3, −0.01 eV at +2, 0.00 eV at +1, −0.01 eV at 0, 0.00 eV at −1 and +0.02 eV at −2. HSE06 wasn't run in that cell, and its energies at those charges are given the same changes. A still larger cell might move a level by up to as much again, either way. Any other charge takes the change of the nearest one that was repeated without a trapped carrier. Where its own hole is spread and not trapped, that state takes the change of the one without it.", "As the Fermi level rises through the gap, the defect's charge seems to go from +6 to +4, then +1, then 0, then −1, then −2. (+6/+4) lies 1.50 eV above the valence-band top and 4.96 eV below the conduction-band bottom. It takes more than one electron at once (negative U), and there the charge +5 lies 1.51 eV higher. (+4/+1) isn't settled, and came out 2.84 eV above the valence-band top and 3.62 eV below the conduction-band bottom. It takes more than one electron at once (negative U), and there the charge +3 lies 0.34 eV higher and +2 lies 0.27 eV higher. (+1/0) lies 2.95 eV above the valence-band top and 3.51 eV below the conduction-band bottom. (0/−1) lies 3.43 eV above the valence-band top and 3.02 eV below the conduction-band bottom. (−1/−2) lies 4.35 eV above the valence-band top and 2.10 eV below the conduction-band bottom.", "Counting from the valence-band top, the study from r²SCAN's energies, in HSE06's gap of 6.45 eV on r²SCAN's structure, has (+6/+4) at 1.17 eV; (+4/+1) at 2.71 eV; (+1/0) at 2.76 eV; (0/−1) at 3.47 eV; (−1/−2) at 4.39 eV. Not all of that study's levels are settled.", "At a charge of −2, it has 1 Si at 1.71 Å and 2 Zr at 2.02 to 2.09 Å, where O had 1 Si at 1.62 Å and 2 Zr at 2.14 to 2.27 Å. At a charge of −1, with one unpaired electron and 60% of the atoms' spin on one C, it has 1 Si at 1.75 Å and 2 Zr at 2.12 to 2.24 Å, where O had 1 Si at 1.62 Å and 2 Zr at 2.14 to 2.27 Å. At a charge of 0, with two unpaired electrons and 62% of the atoms' spin on one C, it has 1 Si at 1.79 Å and 2 Zr at 2.20 to 2.50 Å, where O had 1 Si at 1.62 Å and 2 Zr at 2.14 to 2.27 Å. At a charge of +1, with one unpaired electron and 63% of the atoms' spin on one C, it has 1 O at 1.48 Å and 1 Zr at 2.16 Å, where O had 1 Si at 1.62 Å and 2 Zr at 2.14 to 2.27 Å (of which 1 Zr is now 3.10 Å away and 1 Si is now 1.83 Å away), and lies 0.8 Å off the site.", "At a charge of +2 it can rearrange, but the best such structure that was found misses being stable by 0.27 eV where it comes nearest: it has 2 O at 1.53 Å and 1 Zr at 2.17 Å, where O had 1 Si at 1.62 Å and 2 Zr at 2.14 to 2.27 Å (of which 1 Zr is now 3.45 Å away and 1 Si is now 1.90 Å away), and lies 1.1 Å off the site.", "The defect's own relaxation in HSE06 gained 0.05 eV at +6, 0.04 eV at +5, 0.03 eV at +4, 0.03 eV at +3, 0.02 eV at +2, 0.01 eV at +1, 0.01 eV at 0, 0.01 eV at −1 and 0.01 eV at −2.", "The following capture's numbers are only for information, and aren't settled, since one of its two states isn't counted as stable. At a charge of +4 the defect can capture an electron from the conduction-band bottom, which frees 3.28 eV. The atoms then move, by 2.9 amu^½ Å in mass-weighted distance, and give 1.39 eV to phonons, so the emission peaks at 1.88 eV. Of that relaxation, 0.35 eV is the correction for the cell's size, mostly for the ions' polarisation beyond it. The motion and its forces are only those within the cell. Any error in HSE06's gap passes into these energies. So this capture's relaxation probably includes a step from one well to another, which one pair of parabolas doesn't describe, and no phonon energy, Huang–Rhys factor, barrier or width is given. This capture is at the level (+4/+3), 3.18 eV above the valence-band top and 3.28 eV below the conduction-band bottom. That isn't among the levels above, since the state at a charge of +3 misses being stable by 0.34 eV where it comes nearest. In that state, with one unpaired electron and 59% of the atoms' spin on one C and one O, it has 1 O at 1.18 Å, where O had 1 Si at 1.62 Å and 2 Zr at 2.14 to 2.27 Å (of which 2 Zr are now 2.42 to 2.58 Å away and 1 Si is now 3.13 Å away), and lies 0.6 Å off the site, and one Si atom has moved 1.9 Å away from the defect's site.", "At a charge of +6 the correction for the cell's size is 4.1 eV. It takes the charge as a point, and hasn't been tested here at so high a charge, so what rests on that state is less sure than usual.", "HSE06 often makes so wide a gap too narrow, by a few tenths of an eV or, in the widest, by over 2 eV, so levels may lie further from one edge or both than is given, and one just inside the true gap may be missed."], "on DD-RSH-CAM": ["Our DFT code then relaxed the perfect cell and eleven of the defect's structures in DD-RSH-CAM, on the same lattice. The perfect cell's atoms moved by up to 0.01 Å, which gained 0.12 eV, and the defect's structures were given the same moves beforehand. The valence-band top and the gap of 8.00 eV are DD-RSH-CAM's by our DFT code for the crystal's own cell, whose atoms were relaxed likewise, but on a k-mesh and with its symmetry kept. That narrowed the gap by 0.01 eV. DD-RSH-CAM's share of exact exchange falls from 100% at short range to 26% at long range, which is the inverse of the crystal's electronic permittivity, and is half way between at 0.3 Å. Where a band edge is made of d levels whose shell isn't full, DD-RSH-CAM's gap can be far too wide: by 1 to 3 eV in the monoxides from MnO to NiO (Liu et al., 2020, J. Phys.: Condens. Matter 32, 015502). In our tests it is 0.7 eV too wide in TiO₂, whose shell is empty, and in LiCoO₂, whose cobalt has no moment, it is 6.5 eV where HSE06 gives 4.2.", "The study in r²SCAN has these doubts. The closed shell at a charge of +2 came out unstable beside a stable open one, from whose structure it may not have been started. So a lower form or spin of it may have been missed, and its energy and levels aren't settled. The hybrid started only from its structures and what those became in the other hybrid, so a level beside a charge of +2 isn't settled here either.", "At each structure's end our DFT code searched for a lower electronic state, with the net spin free. The atoms were held in that search, so it can miss a state that is lower only once they have moved. For the states that count it found none more than 0.03 eV lower.", "At a charge of +6 the defect was also relaxed from the structure and spin that it has in HSE06, which gave no clearly lower state that it holds tightly.", "With r²SCAN, VASP also relaxed the states that are stable or nearly so in a larger supercell, of 252 atoms whose images lie 14.5 Å apart, and corrected them likewise. That changed their energies by +0.68 eV at +6, +0.41 eV at +5, +0.43 eV at +4, +0.32 eV at +3, −0.01 eV at +2, 0.00 eV at +1, −0.01 eV at 0, 0.00 eV at −1 and +0.02 eV at −2. DD-RSH-CAM wasn't run in that cell, and its energies at those charges are given the same changes. A still larger cell might move a level by up to as much again, either way. Any other charge takes the change of the nearest one that was repeated without a trapped carrier. Where its own hole is spread and not trapped, that state takes the change of the one without it.", "As the Fermi level rises through the gap, the defect's charge seems to go from +6 to +4, then 0, then −1, then −2. (+6/+4) lies 2.60 eV above the valence-band top and 5.40 eV below the conduction-band bottom. It takes more than one electron at once (negative U), and there the charge +5 lies 1.61 eV higher. (+4/0) isn't settled, and came out 3.92 eV above the valence-band top and 4.08 eV below the conduction-band bottom. It takes more than one electron at once (negative U), and there the charge +3 lies 0.35 eV higher, +2 lies 0.36 eV higher and +1 lies 0.04 eV higher. (0/−1) lies 4.51 eV above the valence-band top and 3.49 eV below the conduction-band bottom. (−1/−2) lies 5.44 eV above the valence-band top and 2.56 eV below the conduction-band bottom.", "Counting from the valence-band top, the study from r²SCAN's energies, in HSE06's gap of 6.4 eV, has (+6/+4) at 1.17 eV; (+4/+1) at 2.71 eV; (+1/0) at 2.76 eV; (0/−1) at 3.47 eV; (−1/−2) at 4.39 eV. That puts (+6/+4) 5.28 eV, (+4/+1) 3.74 eV, (+1/0) 3.69 eV, (0/−1) 2.98 eV and (−1/−2) 2.06 eV below HSE06's conduction-band bottom. Not all of that study's levels are settled.", "At a charge of −2, it has 1 Si at 1.72 Å and 2 Zr at 2.02 to 2.09 Å, where O had 1 Si at 1.62 Å and 2 Zr at 2.15 to 2.27 Å. At a charge of −1, with one unpaired electron and 61% of the atoms' spin on one C, it has 1 Si at 1.76 Å and 2 Zr at 2.13 to 2.24 Å, where O had 1 Si at 1.62 Å and 2 Zr at 2.15 to 2.27 Å. At a charge of 0, with two unpaired electrons and 63% of the atoms' spin on one C, it has 1 Si at 1.80 Å and 2 Zr at 2.19 to 2.50 Å, where O had 1 Si at 1.62 Å and 2 Zr at 2.15 to 2.27 Å.", "At a charge of +2 it can rearrange, but the best such structure that was found misses being stable by 0.36 eV where it comes nearest: it has 2 O at 1.52 Å and 1 Zr at 2.17 Å, where O had 1 Si at 1.62 Å and 2 Zr at 2.15 to 2.27 Å (of which 1 Zr is now 3.48 Å away and 1 Si is now 1.90 Å away), and lies 1.1 Å off the site.", "The defect's own relaxation in DD-RSH-CAM gained 0.24 eV at +6, 0.19 eV at +5, 0.11 eV at +4, 0.11 eV at +3, 0.07 eV at +2, 0.05 eV at +1, 0.02 eV at 0, 0.02 eV at −1 and 0.03 eV at −2.", "The following capture's numbers are only for information, and aren't settled, since one of its two states isn't counted as stable. At a charge of +1 the defect can capture an electron from the conduction-band bottom, which frees 4.12 eV. The atoms then move, by 4.7 amu^½ Å in mass-weighted distance, and give 3.47 eV to phonons, so the emission peaks at 0.66 eV. Of that relaxation, 0.32 eV is the correction for the cell's size, mostly for the ions' polarisation beyond it. The motion and its forces are only those within the cell. By the forces that set off that motion, the phonons' mean energy is 31 meV, and so the Huang–Rhys factor is 112. That makes the band 0.77 eV wide at half its height in the cold, and 1.05 eV at 300 K. The two states' parabolas cross 0.03 eV up, which is the classical barrier to capture without light. Any error in DD-RSH-CAM's gap passes into these energies. This capture is at the level (+1/0), 3.88 eV above the valence-band top and 4.12 eV below the conduction-band bottom. That isn't among the levels above, since the state at a charge of +1 misses being stable by 0.04 eV where it comes nearest. In that state, with one unpaired electron and 64% of the atoms' spin on one C, it has 1 O at 1.47 Å and 1 Zr at 2.17 Å, where O had 1 Si at 1.62 Å and 2 Zr at 2.15 to 2.27 Å (of which 1 Zr is now 3.13 Å away and 1 Si is now 1.83 Å away), and lies 0.9 Å off the site.", "At a charge of +6 the correction for the cell's size is 4.0 eV. It takes the charge as a point, and hasn't been tested here at so high a charge, so what rests on that state is less sure than usual.", "At a charge of +6 it has moved so far that it is really an interstitial beside a vacancy."]}, "run_times": ["HSE06 single point, with a search for lower states, in our DFT code, 2 runs (96 atoms): 880 to 3,571 s each on 8 vCPUs (Intel Xeon).", "HSE06 relaxation, with a search for lower states, in our DFT code, 12 runs (96 atoms): 360 to 3,071 s each on 8 vCPUs (AMD EPYC, Intel Xeon).", "HSE06 band edges of the host in our DFT code (12 atoms): 14 s on 16 vCPUs (AMD EPYC).", "HSE06 relaxation of the host's own cell in our DFT code (12 atoms): 37 s on 8 vCPUs (Intel Xeon).", "HSE06 band edges of the host in our DFT code (12 atoms): 145 s on 8 vCPUs (Intel Xeon).", "DD-RSH-CAM single point, with a search for lower states, in our DFT code, 2 runs (96 atoms): 1,751 to 1,802 s each on 8 vCPUs (AMD EPYC, Intel Xeon).", "DD-RSH-CAM relaxation, with a search for lower states, in our DFT code, 12 runs (96 atoms): 952 to 2,367 s each on 8 vCPUs (AMD EPYC, Intel Xeon).", "DD-RSH-CAM band edges of the host in our DFT code (12 atoms): 18 s on 16 vCPUs (AMD EPYC).", "DD-RSH-CAM relaxation of the host's own cell in our DFT code (12 atoms): 68 s on 8 vCPUs (AMD EPYC).", "DD-RSH-CAM band edges of the host in our DFT code (12 atoms): 216 s on 8 vCPUs (Intel Xeon).", "HSE06 single point of a reference in our DFT code, 2 runs (2 to 4 atoms): 10 to 24 s each on 8 vCPUs (AMD EPYC).", "r²SCAN single point, with a search for lower states, in our DFT code, 7 runs (96 atoms): 96 to 327 s each on 8 vCPUs (AMD EPYC, Intel Xeon).", "r²SCAN single point of a reference in our DFT code, 2 runs (2 to 4 atoms): 4 to 9 s each on 8 vCPUs (AMD EPYC).", "G₀W₀ of the host in our DFT code (12 atoms): 8 s on 16 vCPUs (AMD EPYC).", "G₀W₀ of a doped supercell in our DFT code, 3 runs (96 atoms): 91 to 142 s each on 16 vCPUs (AMD EPYC, Intel Xeon)."]}